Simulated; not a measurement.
{"title": "The residual resistivity of Ru (hcp) with In on sites of Ru, 3.1 for each 100 of all its sites", "composition, at.%": {"Ru": 96.9, "In": 3.1}, "the perfect crystal": "Ru (hcp), P6_3/mmc (194)", "series": ["The residual resistivity of Ru (hcp) with In on sites of Ru", "The residual resistivity of Ru (hcp) with defects, about 3 for each 100 of all the crystal's sites", "The residual resistivity of metals with In on sites of the host, about 3 for each 100 of all the crystal's sites"], "method": "The Kubo–Greenwood formula, summed by our own script on the levels and velocities of plane-wave PAW DFT in VASP 6.6.1, in r²SCAN, PBEsol and LDA, all on structures that PBEsol relaxed at 400 eV on 2×2×2 k-points. Each method has one self-consistent run on each cell, on 8 other inequivalent k-points, at 400 eV, with a Gaussian smearing of 0.1 eV and the PBE PAW datasets Ru and In. The runs have no spin, and no moments were tried. A periodic cell conducts perfectly by itself, so each one's conductivity, as a mean over directions, was summed with an added scattering rate η of 0.1 to 0.5 eV (a Lorentzian's half width), and fitted to 1/(ρ + aη) + cη. The result is the cells' mean ρ, and the extrapolation is our own. The atoms are at rest, so it leaves out phonons, as well as grain boundaries, surfaces, spin–orbit coupling and localisation beyond the cell.", "structures found by": "Three supercells of different shapes each had 192 Ru sites. In each, 6 random Ru atoms were replaced by In. Each cell was shaken and relaxed on the learned potential PET-MAD, and PBEsol then relaxed its atoms and its cell. The disorder is frozen in, and wasn't annealed. We didn't calculate whether the crystal would hold so much, or would hold it in this form, so a real film may instead have other defects, clusters or a second phase.", "our tests": "We compared about 680 of our results with about 3 defects for each 100 sites, in PBEsol, with the dilute limit by another method and program, which they needn't match exactly. In hosts with ample carriers, about 530 defects with no spin gave a median of 0.99 times that limit, with four fifths between 0.78 and 1.22 times, and all between 0.3 and 2.5. Another 70 weak scatterers, whose limit is under 5 µΩ·cm, gave 0.8 to 2.3 times, and 34 that were run with spin 0.2 to 1.9. In semimetals and other hosts with few carriers, 46 gave 0.1 to 3.3 times. That leaves out the cases that we call unresolved and ten whose guests lay in another place, and no larger amount was compared. The functionals share these errors, so their spread is no bound on them.", "lab check": "This method narrowly passed its lab check on crystals. r²SCAN (or PBEsol, for three with moments) was off by a factor of 1.32 on average, where our limit for passing is 1.35, against the measured residual resistivities of 21 crystals with 2 to 26% of vacancies or solutes. It gave 0.6 to 1.3 times the measured value, but 3.5 times for one nitride whose perfect crystal is unstable. It put in the right order all ten pairs that differ only in amount, and whose measured values differ by over 20%. None had interstitials or exchanged atoms, and none was of NiAl, TiN, Ru, Mo, Rh or Ir.", "results": {"r²SCAN": {"the residual resistivity, in µΩ·cm": 21.2, "the same from each cell alone, µΩ·cm": [19.8, 21.0, 22.8], "the same from η of 0.2 to 0.6 eV, µΩ·cm": 22.2, "the same for the perfect crystal, which should give zero, µΩ·cm": 0.3, "states at the Fermi level, per eV and atom": 0.79, "the perfect crystal's states there": 0.83}, "PBEsol": {"the residual resistivity, in µΩ·cm": 21.6, "the same from each cell alone, µΩ·cm": [20.7, 21.0, 23.0], "the same from η of 0.2 to 0.6 eV, µΩ·cm": 22.6, "the same for the perfect crystal, which should give zero, µΩ·cm": 0.3, "states at the Fermi level, per eV and atom": 0.82, "the perfect crystal's states there": 0.85}, "LDA": {"the residual resistivity, in µΩ·cm": 21.1, "the same from each cell alone, µΩ·cm": [19.9, 20.8, 22.6], "the same from η of 0.2 to 0.6 eV, µΩ·cm": 22.2, "the same for the perfect crystal, which should give zero, µΩ·cm": 0.3, "states at the Fermi level, per eV and atom": 0.82, "the perfect crystal's states there": 0.86}}, "the methods' range, as % of their mean": 2, "the resistivity over the number of defects for each 100 of all the sites, µΩ·cm": {"r²SCAN": 6.8, "PBEsol": 6.9, "LDA": 6.8}, "each element's rough share of the states at the Fermi level within the atoms' spheres, in r²SCAN, %": {"Ru": 99, "In": 1}, "the relaxed cells, in PBEsol": {"density, g/cm³": 12.6, "the perfect crystal's density, g/cm³": 12.7, "swelling over the perfect crystal with as many sites, % by volume (unsure by 0.5 points or more)": 1.3, "the largest principal strain of any cell against the perfect crystal, at equal volumes, % (unsure by up to 2 points)": 0.3, "rms move of the atoms from their sites, Å": 0.05, "shortest and typical distance from an atom of the first element to the nearest of the second, Å": {"In–In": [2.74, 3.72], "In–Ru": [2.66, 2.7], "Ru–Ru": [2.51, 2.59]}}, "the first cell": {"vectors, Å": [[5.389, -9.336, -8.536], [10.775, 0.002, 8.532], [-5.39, -9.334, 8.533]], "atoms, Å": [["Ru", 1.35, -14.78, 1.07], ["Ru", 2.7, -15.55, 3.17], ["Ru", 0.0, -12.45, 1.05], ["Ru", 1.35, -13.22, 3.19], ["Ru", 0.01, -12.44, 5.3], ["Ru", 1.34, -13.23, 7.44], ["Ru", -1.34, -10.12, 5.33], ["Ru", -0.01, -10.89, 7.47], ["Ru", -2.71, -7.77, 5.34], ["Ru", -1.35, -8.55, 7.45], ["Ru", 2.7, -17.1, 1.04], ["Ru", 4.02, -17.83, 3.18], ["Ru", 4.03, -14.77, 5.31], ["Ru", 5.38, -15.55, 7.45], ["Ru", 2.69, -12.44, 1.07], ["Ru", 4.04, -13.22, 3.2], ["Ru", 2.7, -12.44, 5.34], ["Ru", 4.04, -13.23, 7.45], ["Ru", 1.37, -10.17, 1.07], ["Ru", 2.7, -10.89, 3.2], ["Ru", 1.35, -10.13, 5.34], ["Ru", 2.71, -10.89, 7.44], ["Ru", 1.37, -10.08, 9.51], ["Ru", 2.77, -10.85, 11.64], ["Ru", 1.37, -8.58, 3.28], ["Ru", -0.01, -7.78, 5.33], ["Ru", 1.35, -8.54, 7.45], ["Ru", 0.0, -7.78, 9.58], ["Ru", 1.38, -8.49, 11.72], ["Ru", -1.36, -5.43, 5.35], ["Ru", 0.0, -6.22, 7.48], ["Ru", 4.04, -14.79, 1.06], ["Ru", 5.39, -15.55, 3.2], ["Ru", 2.69, -12.45, -3.21], ["Ru", 4.04, -13.23, -1.04], ["Ru", 6.74, -14.77, 5.33], ["Ru", 8.09, -15.54, 7.45], ["Ru", 5.38, -12.47, 1.1], ["Ru", 6.74, -13.22, 3.2], ["Ru", 5.39, -12.44, 5.33], ["Ru", 6.74, -13.22, 7.47], ["Ru", 5.39, -12.44, 9.57], ["Ru", 6.75, -13.22, 11.72], ["Ru", 3.98, -10.11, -3.2], ["Ru", 5.33, -10.96, -0.99], ["Ru", 4.04, -10.11, 1.08], ["Ru", 5.38, -10.9, 3.22], ["Ru", 4.04, -10.12, 5.32], ["Ru", 5.39, -10.88, 7.47], ["Ru", 4.05, -10.1, 9.56], ["Ru", 5.38, -10.87, 11.71], ["Ru", 2.7, -7.78, -3.24], ["Ru", 3.97, -8.56, -1.08], ["Ru", 2.75, -7.79, 1.09], ["Ru", 4.03, -8.57, 3.23], ["Ru", 2.7, -7.78, 5.35], ["Ru", 4.04, -8.55, 7.47], ["Ru", 2.69, -7.77, 9.59], ["Ru", 4.04, -8.54, 11.72], ["Ru", 8.09, -17.1, 5.34], ["Ru", 9.44, -17.89, 7.47], ["Ru", 1.39, -5.43, 1.14], ["Ru", 2.7, -6.23, 3.22], ["Ru", 1.35, -5.44, 5.36], ["Ru", 2.69, -6.23, 7.48], ["Ru", 6.74, -14.78, 1.07], ["Ru", 8.08, -15.56, 3.2], ["Ru", -0.04, -3.12, 1.14], ["Ru", 1.35, -3.88, 3.2], ["Ru", 5.35, -12.52, -3.19], ["Ru", 6.73, -13.22, -1.06], ["Ru", 9.42, -14.78, 9.59], ["Ru", -0.01, -15.54, 3.17], ["Ru", 8.08, -12.45, 5.34], ["Ru", 9.43, -13.22, 7.45], ["Ru", 8.08, -12.43, 9.59], ["Ru", -1.34, -13.22, 3.17], ["Ru", 6.74, -10.16, 1.15], ["Ru", 8.09, -10.9, 3.23], ["Ru", 6.73, -10.12, 5.33], ["Ru", 8.08, -10.9, 7.45], ["Ru", 6.74, -10.11, 9.61], ["Ru", 8.09, -10.88, 11.71], ["Ru", 6.73, -10.11, 13.86], ["Ru", -2.68, -10.83, 7.44], ["Ru", 5.34, -7.72, -3.28], ["Ru", 5.34, -7.77, 1.16], ["Ru", 6.73, -8.56, 3.19], ["Ru", 5.39, -7.78, 5.34], ["Ru", 6.72, -8.56, 7.44], ["Ru", 5.4, -7.78, 9.6], ["Ru", 6.73, -8.55, 11.73], ["Ru", 5.38, -7.78, 13.85], ["Ru", -4.05, -8.55, 7.47], ["Ru", 4.04, -5.45, -3.23], ["Ru", 5.36, -6.16, -1.08], ["Ru", 4.03, -5.45, 1.06], ["Ru", 5.38, -6.22, 3.21], ["Ru", 4.03, -5.45, 5.35], ["Ru", 5.38, -6.24, 7.48], ["Ru", 4.03, -5.45, 9.61], ["Ru", 5.39, -6.22, 11.74], ["Ru", 9.43, -14.77, 5.33], ["Ru", 10.77, -15.55, 7.45], ["Ru", -2.68, -12.42, 5.25], ["Ru", 4.1, -3.9, -1.11], ["Ru", 2.73, -3.11, 1.14], ["Ru", 4.02, -3.95, 3.21], ["Ru", 2.73, -3.2, 5.34], ["Ru", 4.02, -3.9, 7.51], ["Ru", 8.09, -12.47, 1.1], ["Ru", 9.43, -13.22, 3.21], ["Ru", 1.34, -0.77, 1.06], ["Ru", 2.68, -1.57, 3.13], ["Ru", 8.13, -10.95, -0.98], ["Ru", -0.01, -17.1, 1.04], ["Ru", 6.74, -8.53, -5.41], ["Ru", 10.77, -12.44, 5.34], ["Ru", 1.34, -13.23, -1.07], ["Ru", 9.44, -10.11, 1.08], ["Ru", 10.77, -10.89, 3.2], ["Ru", 9.42, -10.13, 5.32], ["Ru", 10.77, -10.89, 7.46], ["Ru", 9.4, -10.17, 9.58], ["Ru", 0.0, -10.89, 3.2], ["Ru", 8.13, -7.71, -3.26], ["Ru", 9.49, -8.56, -1.05], ["Ru", 8.13, -7.76, 1.16], ["Ru", 9.45, -8.57, 3.22], ["Ru", 8.07, -7.78, 5.31], ["Ru", 9.4, -8.57, 7.39], ["Ru", 8.01, -7.77, 9.6], ["Ru", -1.38, -8.57, 3.27], ["Ru", 1.35, -14.78, 5.31], ["Ru", 8.12, -6.15, -1.07], ["Ru", 6.74, -5.48, 1.04], ["Ru", 8.08, -6.2, 3.22], ["Ru", 6.71, -5.51, 5.34], ["Ru", 8.08, -6.22, 7.47], ["Ru", 6.73, -5.46, 9.63], ["Ru", 8.08, -6.22, 11.73], ["Ru", 12.12, -14.78, 5.33], ["Ru", 2.69, -15.55, -1.08], ["Ru", 5.39, -3.14, 0.98], ["Ru", 6.75, -3.98, 3.11], ["Ru", 5.31, -3.14, 5.43], ["Ru", 6.72, -3.92, 7.56], ["Ru", 10.76, -12.45, 1.09], ["Ru", 12.12, -13.23, 3.22], ["Ru", -1.36, -10.09, 9.52], ["Ru", 9.47, -10.08, -3.13], ["Ru", 10.78, -10.89, -1.05], ["Ru", 12.13, -10.13, 5.32], ["Ru", 2.69, -10.9, -1.06], ["Ru", 10.78, -7.78, 1.08], ["Ru", 12.12, -8.56, 3.2], ["Ru", 10.77, -7.78, 5.33], ["Ru", 1.38, -8.57, -1.15], ["Ru", 9.44, -5.45, 1.05], ["Ru", 10.77, -6.24, 3.17], ["Ru", 9.45, -5.5, 5.31], ["Ru", 10.73, -6.24, 7.4], ["Ru", 9.38, -5.4, 9.62], ["Ru", -0.01, -6.2, 3.29], ["Ru", 2.69, -12.45, 9.59], ["Ru", 9.45, -3.9, 3.11], ["Ru", 9.38, -3.91, 7.52], ["Ru", 8.08, -3.11, 9.6], ["Ru", -1.37, -3.9, 3.22], ["Ru", 6.72, -0.69, 5.42], ["Ru", 8.1, -1.52, 7.55], ["Ru", 12.11, -10.1, 1.08], ["Ru", 13.46, -10.89, 3.19], ["Ru", 5.4, -17.12, 5.32], ["Ru", 12.12, -8.52, -1.05], ["Ru", 13.48, -7.77, 1.06], ["Ru", 4.04, -8.56, -5.35], ["Ru", 6.74, -14.78, 9.58], ["Ru", 13.48, -6.22, 3.18], ["Ru", 12.11, -5.47, 5.23], ["Ru", 2.73, -6.28, -1.08], ["Ru", 10.81, -3.08, 5.25], ["Ru", 4.08, -10.05, 13.85], ["Ru", 10.74, -1.49, 7.46], ["Ru", 14.81, -10.09, 1.07], ["Ru", 5.36, -10.89, -5.41], ["In", 0.0, -7.79, 1.08], ["In", 6.73, -8.51, -1.01], ["In", 6.73, -10.16, -3.22], ["In", 5.42, -1.57, 3.2], ["In", 8.05, -3.09, 5.31], ["In", 1.35, -3.88, -1.07]]}, "run_times": ["relaxations with the learned potential PET-MAD, and not DFT, 4 runs (192 atoms): 30 to 36 s each on 4 vCPUs (AMD EPYC).", "PBEsol relaxation, in VASP, 4 runs (192 atoms): 1,174 to 2,846 s each on 32 vCPUs (AMD EPYC, Intel Xeon).", "r²SCAN single point with optical matrix elements, in VASP, 6 runs (192 atoms): 1,785 to 4,655 s each on 32 vCPUs (AMD EPYC, Intel Xeon).", "PBEsol single point with optical matrix elements, in VASP, 6 runs (192 atoms): 1,512 to 3,421 s each on 32 vCPUs (AMD EPYC, Intel Xeon).", "LDA single point with optical matrix elements, in VASP, 6 runs (192 atoms): 1,938 to 3,692 s each on 32 vCPUs (AMD EPYC)."]}